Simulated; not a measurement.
{"formula": "NH4BAsO4F", "space_group": "Cc", "property": "Pockels effect", "method": {"name": "r²SCAN perturbation theory for χ⁽²⁾, the Raman tensors and the Born charges, and r²SCAN+rVV10 finite displacements for the vibrations at Γ, in a clamped cell at 0 K and at low optical frequency", "program": "The DFT code, with our own scripts for combining those by Veithen, Gonze and Ghosez's formula", "known_error": "In our tests on ten bulk crystals with gaps over 1.5 eV in r²SCAN, a main entry was typically 16% from the measured one and 0.6 to 1.3 times it, but three or four times off against films of AlN and GaN, and other entries were rougher."}, "notes": ["r is in Voigt's notation, with x, y and z along a, b and c. Symmetry gives the entries that aren't listed, and all change sign in the inverted crystal.", "Each largest value is over all polarisations of the light and directions of the field. The field's sense, which isn't given, is the one that makes r positive, and its parts' signs follow that.", "A field E changes the refractive index n by −n³rE/2.", "The groups that contain hydrogen are held in one orientation here. In a real crystal such groups often turn or are disordered, which can average their share of the effect away.", "A direction in square brackets is a lattice vector's.", "The electrons' and the ions' parts are given for the six largest entries only.", "The remaining notes are on the crystal's structure and ground state.", "The gap in r²SCAN+rVV10 is typically 20 to 30% too narrow, by our tests."], "values": {"largest_r_pm_per_V": 2.38, "largest_n3r_pm_per_V": 9.26, "largest_n3r_over_the_permittivity_along_the_field_pm_per_V": 1.79, "of_the_largest_r": {"light_polarised": "at θ = 11° from z and φ = 180° from x", "field": "at θ = 43° from z and φ = 180° from x", "electrons_part_pm_per_V": 0.22, "ions_part_pm_per_V": 2.16, "clamped_permittivity_along_the_field": 5.59, "vibrations_that_give_most": [{"frequency_cm-1": 236, "part_pm_per_V": 1.36, "kinetic_energy": "51% on N, 19% on O, 14% on H and 12% on F"}, {"frequency_cm-1": 190, "part_pm_per_V": 0.68, "kinetic_energy": "45% on N, 21% on O, 17% on H and 11% on F"}, {"frequency_cm-1": 893, "part_pm_per_V": -0.49, "kinetic_energy": "70% on O, 18% on B and 10% on As"}]}, "of_the_largest_n3r_over_the_permittivity": {"light_polarised": "along [1 0 −1]", "field": "along [1 0 −1]", "refractive_index": 1.576, "r_pm_per_V": 2.25, "electrons_part_pm_per_V": 0.16, "ions_part_pm_per_V": 2.09, "clamped_permittivity_along_the_field": 4.91, "vibrations_that_give_most": [{"frequency_cm-1": 236, "part_pm_per_V": 1.68, "kinetic_energy": "51% on N, 19% on O, 14% on H and 12% on F"}, {"frequency_cm-1": 893, "part_pm_per_V": -0.56, "kinetic_energy": "70% on O, 18% on B and 10% on As"}]}, "r_pm_per_V": {"r31": 1.89, "r42": 1.39, "r33": -1.33, "r53": 1.27, "r21": -1.17, "r62": -1.04, "r23": 0.97, "r11": -0.56, "r13": 0.55, "r51": 0.46}, "electrons_parts_pm_per_V": {"r31": 0.49, "r42": 0.5, "r33": 0.18, "r53": 0.48, "r21": -0.78, "r62": -0.79}, "ions_parts_pm_per_V": {"r31": 1.4, "r42": 0.9, "r33": -1.51, "r53": 0.79, "r21": -0.39, "r62": -0.25}, "refractive_indices_for_light_polarised": {"at θ = 13° from z and φ = 0° from x": 1.569, "at θ = 77° from z and φ = 180° from x": 1.592, "along b": 1.605}}, "structure": {"cell": {"a": 4.404, "b": 8.079, "c": 12.468, "beta": 90.15}, "sites": [["N", "4a", 0, 0.1487, 0], ["H", "4a", 0.0365, 0.1545, 0.0807], ["H", "4a", 0.1773, 0.0856, -0.0357], ["H", "4a", 0.302, 0.4137, 0.4836], ["H", "4a", 0.487, 0.2334, 0.468], ["B", "4a", 0.1101, 0.16, 0.6948], ["As", "4a", 0.103, 0.4826, 0.7777], ["O", "4a", 0.2764, 0.3104, 0.7271], ["O", "4a", 0.3341, 0.0264, 0.6831], ["O", "4a", 0.3821, 0.3714, 0.2774], ["O", "4a", 0.4837, 0.0305, 0.4025], ["F", "4a", 0.4752, 0.3223, 0.0936]], "relaxed_in": "r²SCAN+rVV10", "starting_structure": "a measured one from the Crystallography Open Database"}, "ground_state": {"method": "r²SCAN+rVV10", "program": "dft", "energy_above_hull_meV_per_atom": 20, "magnetic_order": "none"}, "notes_on_the_results": {"notes": ["The electrons' response keeps r²SCAN's own gap, which is about 5.5 eV on its k-mesh, though a mesh can miss the band edges. The cell is clamped, as above its acoustic resonances, so the part that a piezoelectric strain adds is left out.", "The product n³r is largest for about the same light and field as r."]}, "run_times": {"this_property": ["r²SCAN DFPT Raman tensors and χ⁽²⁾ with their ground state (24 atoms, 12 k-points, 54-point k-mesh for the density and further k-points of its own for the field's response): 84 s on 16 vCPUs (Intel Xeon).", "r²SCAN+rVV10 finite-difference Γ-point phonons with their ground state (24 atoms, 50 k-points): 3.6 min on 16 vCPUs (AMD EPYC).", "r²SCAN DFPT permittivity and Born charges with their ground state (24 atoms, 50 k-points, further k-points of its own for the field's response): 15 s on 16 vCPUs (AMD EPYC).", "Together these used 85 vCPU-minutes."]}}